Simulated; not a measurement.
{"formula": "Gd3SbO3", "space_group": "C2/m", "property": "phonon spectrum", "method": {"name": "harmonic phonons by finite displacements in r²SCAN", "program": "The DFT code for the forces and phonopy 4.13 for the interpolation, with our own scripts for the force constants and sums", "known_error": "In our tests of r²SCAN on magnetic insulators, mostly with a U, the highest optical frequency at Γ, without any longitudinal shift, was typically 1% from the measured one and at worst 35% (17 crystals), and the entropy, which lacks the spins' part, up to 22% too low (4)."}, "notes": ["The force constants are from frozen waves at 8 distinct wavevectors, on a superlattice that is at least 7 Å across.", "Its magnetic state has less symmetry than its space group, as has any distortion that comes with it, which can split modes, and where it makes two kinds of one named point, the softer is listed.", "The LO–TO splitting is from Born charges and ε∞ found by perturbation theory with PBEsol, on the crystal as relaxed in PBEsol, so the longitudinal modes and the highest frequency are less sure than the rest.", "The optical frequencies at Γ are without the shift of the longitudinal modes.", "On a superlattice under 10 Å across the displacements may be off by 5% or more, since it has few of the long waves on which they rest.", "The sums over the modes are given whether or not the crystal survives to each temperature, and leave out anharmonicity, thermal expansion and the spins' part.", "An instability between the calculated wavevectors could be missed, as could a weak one to a uniform strain.", "The Debye temperature is that of a Debye spectrum with the same mean frequency, and can lie far from the usual one, which rests on the sound waves.", "The dispersion's lines are in the reciprocal axes of the conventional cell, and run from Γ up to the wave that doubles the primitive cell. A point with * is interpolated, which is least sure for the lowest branches, and can make a real mode imaginary. At ζ = 0 the longitudinal modes have their shift for that direction. On a superlattice under 10 Å across, a low mode with * can be off by half or more, as one was in our test of HfVGe. The moments make some equivalent directions unlike. Each line is only one of those, and its indices don't say which.", "Wavevectors q are in the reciprocal axes of the conventional cell.", "The values leave out spin–orbit coupling.", "The remaining notes are on the crystal's structure and ground state.", "r²SCAN can choose the wrong magnetic order, or give one to a crystal that really has none."], "values": {"has_imaginary_modes": false, "highest_frequency_cm-1": 562, "optical_frequencies_at_gamma_cm-1": [51, 68, 71, 75, 83, 90, 94, 100, 102, 102, 106, 108, 108, 112, 121, 126, 135, 141, 152, 161, 170, 223, 243, 254, 308, 336, 354, 359, 364, 371, 375, 391, 392, 403, 446, 459, 462, 506, 522], "highest_longitudinal_frequency_at_gamma_cm-1": 547, "frequencies_at_zone_boundary_cm-1": {"q = (0, 0, 1/2)": [34, 36, 36, 40, 62, 70, 71, 88, 90, 91, 92, 97, 104, 108, 111, 113, 116, 116, 133, 140, 143, 156, 164, 178, 240, 246, 253, 308, 339, 349, 362, 364, 373, 386, 391, 404, 446, 446, 458, 500, 507, 526], "q = (1, 0, 1/2)": [48, 56, 60, 61, 70, 77, 78, 82, 83, 90, 91, 92, 101, 101, 108, 114, 114, 127, 127, 131, 142, 144, 167, 173, 219, 229, 280, 318, 340, 351, 364, 366, 374, 375, 392, 393, 432, 446, 459, 478, 532, 562], "q = (1, 0, 0)": [48, 50, 58, 60, 70, 72, 74, 86, 86, 88, 90, 99, 102, 108, 110, 117, 117, 123, 125, 137, 138, 144, 155, 182, 211, 235, 278, 320, 340, 351, 362, 366, 377, 377, 391, 404, 430, 438, 446, 488, 529, 548], "q = (1/2, 1/2, 0)": [68, 72, 75, 77, 84, 85, 90, 101, 102, 104, 106, 109, 111, 112, 119, 119, 137, 139, 158, 170, 181, 183, 191, 191, 208, 217, 243, 257, 338, 340, 355, 356, 370, 379, 384, 388, 447, 463, 470, 472, 519, 526], "q = (1/2, 1/2, 1/2)": [68, 69, 76, 80, 86, 87, 93, 100, 100, 102, 107, 109, 110, 111, 121, 126, 136, 139, 159, 164, 173, 182, 192, 198, 208, 216, 242, 256, 338, 340, 354, 356, 375, 377, 385, 388, 448, 460, 470, 473, 517, 528]}, "dispersion_cm-1": {"(ζ, 0, 0)": {"ζ = 0": [0, 0, 0, 51, 68, 71, 75, 83, 90, 94, 100, 102, 102, 108, 108, 112, 115, 121, 127, 138, 141, 161, 161, 170, 223, 254, 274, 308, 336, 354, 359, 364, 371, 383, 391, 392, 442, 446, 462, 471, 522, 541], "ζ = 1/2*": [30, 34, 56, 57, 59, 74, 80, 82, 86, 90, 93, 95, 101, 103, 110, 113, 115, 127, 132, 134, 146, 152, 158, 173, 219, 241, 275, 315, 338, 350, 363, 364, 374, 379, 392, 397, 442, 446, 447, 477, 524, 548], "ζ = 1": [48, 50, 58, 60, 70, 72, 74, 86, 86, 88, 90, 99, 102, 108, 110, 117, 117, 123, 125, 137, 138, 144, 155, 182, 211, 235, 278, 320, 340, 351, 362, 366, 377, 377, 391, 404, 430, 438, 446, 488, 529, 548]}, "(0, ζ, 0)": {"ζ = 0": [0, 0, 0, 51, 68, 71, 75, 83, 90, 100, 101, 102, 106, 108, 108, 112, 114, 121, 126, 135, 141, 152, 161, 170, 223, 243, 254, 308, 351, 359, 364, 371, 375, 385, 391, 396, 403, 446, 459, 462, 506, 522], "ζ = 1/2*": [66, 70, 74, 78, 84, 89, 89, 100, 101, 103, 106, 108, 112, 113, 117, 125, 137, 138, 158, 175, 177, 182, 187, 193, 209, 216, 242, 257, 338, 340, 354, 358, 366, 384, 385, 389, 450, 458, 468, 474, 522, 523], "ζ = 1": [48, 50, 58, 60, 70, 72, 74, 86, 86, 88, 90, 99, 102, 108, 110, 117, 117, 123, 125, 137, 138, 144, 155, 182, 211, 235, 278, 320, 340, 351, 362, 366, 377, 377, 391, 404, 430, 438, 446, 488, 529, 548]}, "(0, 0, ζ)": {"ζ = 0": [0, 0, 0, 51, 68, 71, 76, 83, 90, 94, 100, 102, 105, 108, 108, 112, 116, 121, 131, 136, 141, 161, 165, 170, 234, 250, 254, 308, 336, 354, 359, 364, 371, 391, 392, 403, 439, 446, 462, 476, 515, 522], "ζ = 1/4*": [19, 20, 32, 51, 55, 69, 82, 88, 90, 93, 93, 100, 102, 108, 111, 113, 114, 120, 132, 139, 141, 159, 163, 175, 237, 248, 254, 308, 337, 351, 361, 364, 372, 388, 391, 403, 443, 446, 459, 486, 514, 523], "ζ = 1/2": [34, 36, 36, 40, 62, 70, 71, 88, 90, 91, 92, 97, 104, 108, 111, 113, 116, 116, 133, 140, 143, 156, 164, 178, 240, 246, 253, 308, 339, 349, 362, 364, 373, 386, 391, 404, 446, 446, 458, 500, 507, 526]}}, "density_of_states": {"bin_width_cm-1": 40, "percent_of_modes": [1, 12, 24, 14, 7, 5, 3, 1, 7, 12, 2, 8, 2, 2, 0]}, "mean_frequency_cm-1": 225, "mean_frequency_by_element_cm-1": {"Gd": 123, "Sb": 107, "O": 366}, "debye_temperature_of_the_mean_frequency_K": 431, "widest_gap_cm-1": 16, "branch_groups": [{"branches": 28, "range_cm-1": [0, 320], "kinetic_energy_percent": {"Gd": 63, "Sb": 21, "O": 16}}, {"branches": 14, "range_cm-1": [336, 562], "kinetic_energy_percent": {"O": 97}}], "zero_point_energy_meV_per_atom": 41.8, "vibrational_free_energy_meV_per_atom": {"50 K": 41, "100 K": 38, "200 K": 20, "298 K": -6, "600 K": -129, "1000 K": -350}, "vibrational_entropy_J_per_K_mol_atoms": {"50 K": 3.5, "100 K": 10.5, "200 K": 21.9, "298 K": 30.3, "600 K": 46.5, "1000 K": 59.0}, "isochoric_heat_capacity_J_per_K_mol_atoms": {"50 K": 6.9, "100 K": 13.3, "200 K": 19.5, "298 K": 22.0, "600 K": 24.1, "1000 K": 24.6}, "isochoric_specific_heat_at_298_K_J_per_g_K": 0.24, "mean_on_site_force_constant_N_per_m": {"Gd": 173, "Sb": 89, "O": 137}, "rms_displacement_along_one_axis_at_298_K_Å": {"Gd": 0.077, "Sb": 0.084, "O": 0.089}, "rms_displacement_along_one_axis_at_0_K_Å": {"Gd": 0.033, "Sb": 0.037, "O": 0.058}, "rms_displacement_by_axis_at_298_K_Å": {"Gd": {"a": 0.078, "b": 0.071, "c": 0.082}, "Sb": {"a": 0.083, "b": 0.082, "c": 0.084}, "O": {"a": 0.089, "b": 0.079, "c": 0.098}}}, "structure": {"cell": {"a": 13.265, "b": 3.913, "c": 11.856, "beta": 118.58}, "sites": [["Gd", "4i", 0.1195, 0, 0.4423], ["Gd", "4i", 0.1286, 0, 0.8995], ["Gd", "4i", 0.3442, 0, 0.7932], ["Sb", "4i", 0.3796, 0, 0.3188], ["O", "4i", 0.0632, 0, 0.1969], ["O", "4i", 0.3105, 0, 0.5903], ["O", "4i", 0.338, 0, 0.9869]], "relaxed_in": "r²SCAN", "starting_structure": "a measured one from the Crystallography Open Database"}, "ground_state": {"method": "r²SCAN", "program": "dft", "energy_above_hull_meV_per_atom": 13, "magnetic_order": "antiferromagnetic"}, "notes_on_the_results": {"notes": ["The zone's boundary is listed only where a wave doubles the cell. The softest mode there has 70% of its kinetic energy on Gd and 23% on Sb, and moves the atoms mostly along b.", "The forces are those of its calculated antiferromagnetic order at 0 K.", "The remaining notes are on the crystal's structure and ground state.", "At its size, the gap in r²SCAN is typically 20 to 40% too narrow, by our tests, and can be under half the real one."]}, "run_times": {"this_property": ["r²SCAN single point, 190 runs (spin-polarised): from 84 s (28 atoms, 120 k-points) to 5.1 min (56 atoms, 60 k-points) on 16 vCPUs, summing to 11 h.", "PBEsol single point, 3 runs (28 atoms, spin-polarised): from 13 s (18 k-points) to 48 s (96 k-points) on 16 vCPUs (AMD EPYC), summing to 97 s.", "PBEsol relaxation (28 atoms, 40 k-points, spin-polarised, 6 steps): 52 s on 16 vCPUs (AMD EPYC).", "PBEsol single point with band energies, 2 runs (28 atoms, 90 k-points, spin-polarised): 49 s (bands at 23 k-points) and 1.8 min (bands at 145 k-points) on 16 vCPUs (AMD EPYC).", "PBEsol DFPT permittivity and Born charges with their ground state (28 atoms, 90 k-points, 162-point k-mesh for the density and further k-points of its own for the field's response, spin-polarised): 23 min on 32 vCPUs (Intel Xeon).", "phonopy, phonon spectrum and thermal properties from given force constants (14 atoms): 5 s on 4 vCPUs (AMD EPYC).", "phonopy, phonon density of states from given force constants (14 atoms): 3 s on 4 vCPUs (AMD EPYC).", "phonopy, phonon dispersion from given force constants (14 atoms): 1 s on 4 vCPUs (AMD EPYC).", "Together these used 187 vCPU-hours."]}}